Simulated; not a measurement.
{"material": "amorphous SiO₂/largely crystalline HfO₂ with an oxide layer of 50% Dy and 50% Y", "family": "dipole layers between amorphous silica and largely crystalline hafnia", "design": {"dopant": "Dy", "codopant": "Y", "share": 50}, "added_cations_1e14_per_cm2": {"Dy": 3.63, "Y": 3.63}, "method": "Learned potentials made this structure. NEP89 quenched the two films, and PET-MAD relaxed them, and then, with every mass set to 25 u, melted the middle of the stack at 5000 K, held it at 3200 K for 4.5 ps, cooled it to 1400 K in 9 ps and then to 100 K, and relaxed it. r²SCAN in our DFT code at 500 eV (PAW, Γ point, dipole correction) then relaxed it for up to 12 steps, towards 0.12 eV/Å. Atoms tagged 0 stayed where the potentials put them, and those tagged 2 moved as one body. The undoped stacks' and crystalline oxides' values were calculated beforehand in our DFT code, with the same PAW files. A threshold shift is the vacuum step of a blank, which is the same stack with a layer of HfO₂, less this stack's. The learned potential is poor for open 4f shells, so it melted Y in place of Dy, and only the DFT relaxation tells the two apart. There Dy is trivalent, with its 4f electrons held in the core, so their levels are left out of the gap.", "check_against_measurements": "This method missed its check: for six elements, differences between mean shifts were 0.32 V off, where 0.25 was allowed and predicting no change gives 0.44. That supports a large change's direction, and not its size. The other quantities are unchecked. Measured with Dy alone, in other stacks: about −0.25 V from a 1 nm cap, of which an unknown share reached the interface (Van Elshocht et al., Journal of Vacuum Science and Technology B 27, 209, 2009). Measured with Y alone, in other stacks: −0.14 V for 0.1 nm of its oxide, and −0.22 V for 0.7 nm (Zheng et al., IEEE Transactions on Electron Devices, 2022).", "limits": "There is no silicon channel, gate metal or fixed charge, and the layer was put at the interface by hand. The potentials have no explicit long-range electrostatics. PET-MAD's energies favour large dipoles more than r²SCAN's do, so it probably exaggerates differences between layers. The slab's free faces can set its gap. The melt's height is fixed by an assumed volume for each oxide, which the added thickness mostly repeats.", "note": "This is one small glass. Its step scatters from glass to glass by 0.6 to 1.2 V, depending on the layer, so only the mean of many is a prediction. A state's shares are as our DFT code divides it among the atoms, and another division would give other shares.", "caution": "Some of these results are doubtful; see the notes after them.", "zero_of_the_shifts": "The blank only adds HfO₂ to HfO₂, which should shift nothing, yet its vacuum step lies 0.26 ± 0.05 V from that of the stack with no layer, for an unknown cause. So the zero of these shifts is unsure by about that much, and those from the blank were mostly more negative than the measured ones.", "threshold_shift_of_all_cells_V": {"mean": -0.301, "standard_error": 0.07, "cells": 128, "mean_from_the_stack_with_no_layer": -0.036}, "r2SCAN": {"vacuum_step_hafnia_less_silica_eV": 0.21, "slab_gap_eV": 3.91, "highest_filled_state_shares": {"O": 0.96, "Si": 0.0, "Hf": 0.04, "Dy": 0.0, "Y": 0.0}, "lowest_empty_state_shares": {"O": 0.63, "Si": 0.14, "Hf": 0.11, "Dy": 0.03, "Y": 0.09}, "threshold_shift_V": -2.051, "largest_force_left_eV_per_angstrom": 0.085, "dopants": {"Dy": {"effective_coordination_number": 5.56, "oxygen_bond_angstrom": 2.272, "share_of_its_oxygens_on_Si": 0.39, "share_of_its_oxygens_on_Hf": 0.5}, "Y": {"effective_coordination_number": 5.7, "oxygen_bond_angstrom": 2.301, "share_of_its_oxygens_on_Si": 0.59, "share_of_its_oxygens_on_Hf": 0.41}}, "Si_O_Si_bridges": 41, "oxygens_on_one_Si": 14, "O_O_bonds": 0}, "structure_from_the_learned_potentials": {"cell_angstrom": [10.5, 10.5, 30.0], "elements": "O Si O Si O O Si Si O Si O Si O O O O Si O O O O Si Si O O O Si O O O O O Si O O O O Si O O O O Si O O Si Si Si O O O Si O O Si O O O O O O Si Si O O O O O Si Si Si Si O Hf O O Hf O O O Hf Hf O O O Hf O Hf O Hf O O Hf O O O O Hf O O O O O Hf Hf O O Hf Hf O O Hf Hf O Hf O O Hf O O O O O O O O Hf O Hf O Hf O O O O O O Hf O O O Hf Hf Hf O O Dy Y O O O Dy Y Y Dy O O O Dy Y O O O O", "tags": "00111000011111000101011110011001010101110110101111110011011000000000001111222222211212111121222212111111212122222222212111122221112212121111211111111111111111111111", "positions_angstrom": [[10.264, 2.8, 5.722], [2.263, 7.018, 7.266], [2.422, 4.076, 13.546], [9.979, 10.106, 12.764], [7.178, 9.004, 15.776], [3.798, 2.827, 8.511], [10.419, 5.594, 7.762], [8.931, 3.667, 6.231], [3.517, 6.931, 6.263], [6.2, 7.706, 15.749], [4.215, 0.885, 10.278], [4.037, 2.479, 10.085], [7.677, 4.261, 11.358], [4.162, 8.78, 10.279], [2.628, 7.058, 8.847], [5.298, 7.05, 8.087], [6.586, 6.3, 8.679], [8.382, 9.845, 12.659], [7.691, 7.498, 8.744], [9.148, 6.763, 11.107], [1.378, 5.684, 7.083], [1.292, 0.736, 14.59], [7.084, 0.237, 12.308], [9.12, 2.388, 10.15], [0.172, 0.144, 11.372], [4.754, 1.205, 6.57], [3.985, 2.627, 6.907], [6.405, 10.089, 11.008], [2.08, 1.373, 13.313], [5.816, 10.239, 8.54], [1.142, 0.468, 6.352], [4.815, 7.907, 16.532], [9.658, 3.0, 8.792], [4.323, 0.601, 15.406], [2.437, 2.69, 6.358], [2.914, 2.889, 11.192], [10.167, 6.987, 8.538], [6.086, 4.549, 11.128], [5.406, 3.262, 10.472], [6.022, 0.259, 13.493], [7.506, 3.908, 5.444], [1.445, 8.422, 10.735], [5.128, 10.08, 10.025], [3.308, 9.922, 7.662], [7.666, 1.778, 12.221], [5.055, 7.336, 6.5], [0.407, 9.588, 10.166], [9.061, 7.49, 9.646], [6.143, 5.83, 10.144], [10.24, 0.69, 13.967], [9.42, 9.039, 9.903], [2.909, 2.7, 12.838], [1.452, 8.335, 6.758], [1.031, 9.946, 8.759], [2.922, 7.716, 10.295], [4.428, 2.354, 13.322], [5.306, 8.948, 6.276], [2.959, 6.616, 11.464], [5.591, 5.102, 12.534], [5.923, 6.235, 5.634], [10.247, 4.506, 8.944], [1.723, 9.815, 7.337], [6.281, 4.722, 6.206], [6.855, 5.044, 7.695], [4.933, 3.802, 6.278], [8.547, 2.899, 7.613], [9.44, 5.187, 6.54], [0.447, 2.175, 8.207], [0.943, 2.064, 6.637], [4.836, 10.209, 7.235], [5.253, 1.401, 14.369], [8.638, 2.959, 11.572], [4.337, 1.222, 18.622], [0.518, 9.231, 18.684], [0.655, 6.4, 24.492], [0.65, 8.841, 24.554], [9.404, 2.454, 24.131], [2.4, 6.449, 22.534], [4.15, 6.398, 24.491], [2.402, 1.201, 22.55], [2.4, 7.695, 24.123], [8.206, 9.999, 17.116], [8.74, 1.152, 16.183], [9.401, 9.174, 22.74], [5.944, 7.207, 14.165], [5.903, 2.453, 24.131], [4.187, 10.495, 20.884], [5.957, 0.714, 20.047], [5.751, 4.723, 18.145], [1.518, 4.026, 19.738], [5.898, 6.453, 22.533], [6.136, 2.718, 19.784], [0.654, 5.036, 23.015], [2.401, 3.919, 22.734], [7.652, 8.842, 24.556], [0.652, 3.598, 24.55], [7.751, 0.239, 20.896], [9.401, 7.697, 24.124], [0.768, 2.322, 20.529], [0.854, 3.503, 17.97], [9.008, 5.603, 18.611], [3.182, 2.909, 20.291], [1.066, 6.245, 16.349], [9.387, 6.426, 20.398], [4.152, 10.288, 23.032], [9.655, 6.739, 14.336], [9.404, 6.449, 22.537], [2.469, 0.976, 20.362], [7.653, 10.289, 23.034], [5.903, 3.924, 22.736], [7.653, 1.156, 24.508], [2.402, 2.451, 24.132], [0.652, 10.288, 23.032], [9.405, 3.919, 22.732], [7.655, 5.036, 23.013], [0.655, 1.154, 24.508], [4.15, 8.84, 24.552], [9.554, 1.15, 20.462], [4.153, 1.154, 24.507], [3.906, 5.31, 15.612], [3.077, 4.974, 18.786], [6.8, 10.391, 18.435], [1.901, 0.365, 18.476], [5.903, 9.178, 22.744], [7.655, 3.598, 24.546], [5.902, 1.205, 22.55], [5.901, 7.696, 24.123], [9.955, 8.768, 16.896], [9.664, 2.467, 17.466], [10.125, 3.62, 15.717], [4.151, 5.035, 23.015], [2.401, 9.174, 22.741], [7.732, 5.27, 20.838], [9.403, 1.2, 22.551], [3.621, 2.932, 16.898], [7.65, 6.401, 24.486], [1.513, 1.738, 15.86], [3.186, 0.963, 16.963], [0.697, 10.312, 20.77], [9.69, 0.486, 18.492], [4.151, 3.597, 24.548], [7.49, 4.224, 19.117], [0.646, 7.935, 15.221], [4.408, 3.346, 18.739], [8.898, 2.763, 19.402], [2.009, 7.097, 13.998], [9.155, 5.594, 16.317], [7.731, 6.23, 13.15], [8.002, 3.656, 17.148], [2.024, 8.132, 18.295], [7.074, 6.455, 16.366], [5.993, 4.452, 15.918], [1.876, 4.08, 15.821], [8.572, 2.629, 14.485], [3.926, 6.142, 13.564], [7.762, 4.67, 14.541], [0.524, 5.354, 20.804], [0.167, 8.735, 13.19], [3.266, 6.706, 17.379], [0.722, 6.783, 12.3], [1.656, 9.801, 15.241], [9.695, 3.348, 12.666], [6.324, 2.383, 15.068], [9.688, 8.218, 19.756]]}, "structure_after_r2SCAN": {"cell_angstrom": [10.5, 10.5, 30.0], "elements": "O Si O Si O O Si Si O Si O Si O O O O Si O O O O Si Si O O O Si O O O O O Si O O O O Si O O O O Si O O Si Si Si O O O Si O O Si O O O O O O Si Si O O O O O Si Si Si Si O Hf O O Hf O O O Hf Hf O O O Hf O Hf O Hf O O Hf O O O O Hf O O O O O Hf Hf O O Hf Hf O O Hf Hf O Hf O O Hf O O O O O O O O Hf O Hf O Hf O O O O O O Hf O O O Hf Hf Hf O O Dy Y O O O Dy Y Y Dy O O O Dy Y O O O O", "tags": "00111000011111000101011110011001010101110110101111110011011000000000001111222222211212111121222212111111212122222222212111122221112212121111211111111111111111111111", "positions_angstrom": [[10.264, 2.8, 5.722], [2.263, 7.018, 7.266], [2.584, 4.075, 13.563], [10.076, 10.13, 12.768], [7.338, 9.035, 15.744], [3.798, 2.827, 8.511], [10.419, 5.594, 7.762], [8.931, 3.667, 6.231], [3.517, 6.931, 6.263], [6.353, 7.744, 15.716], [4.259, 0.896, 10.281], [4.082, 2.49, 10.083], [7.736, 4.254, 11.318], [4.186, 8.788, 10.269], [2.628, 7.058, 8.847], [5.298, 7.05, 8.087], [6.586, 6.3, 8.679], [8.484, 9.86, 12.621], [7.691, 7.498, 8.744], [9.18, 6.768, 11.104], [1.378, 5.684, 7.083], [1.41, 0.757, 14.577], [7.165, 0.231, 12.3], [9.14, 2.359, 10.136], [0.243, 0.156, 11.362], [4.754, 1.205, 6.57], [3.985, 2.627, 6.907], [6.44, 10.074, 11.02], [2.182, 1.386, 13.291], [5.816, 10.239, 8.54], [1.142, 0.468, 6.352], [4.969, 7.942, 16.499], [9.658, 3.0, 8.792], [4.42, 0.628, 15.363], [2.437, 2.69, 6.358], [2.968, 2.917, 11.182], [10.167, 6.987, 8.538], [6.142, 4.543, 11.128], [5.458, 3.268, 10.443], [6.15, 0.231, 13.522], [7.506, 3.908, 5.444], [1.471, 8.414, 10.723], [5.16, 10.085, 10.038], [3.308, 9.922, 7.662], [7.705, 1.78, 12.201], [5.055, 7.336, 6.5], [0.432, 9.582, 10.171], [9.069, 7.495, 9.65], [6.166, 5.829, 10.144], [10.347, 0.72, 13.96], [9.44, 9.042, 9.907], [3.025, 2.705, 12.825], [1.452, 8.335, 6.758], [1.031, 9.946, 8.759], [2.951, 7.717, 10.293], [4.554, 2.302, 13.226], [5.306, 8.948, 6.276], [3.012, 6.619, 11.456], [5.667, 5.088, 12.541], [5.923, 6.235, 5.634], [10.247, 4.506, 8.944], [1.723, 9.815, 7.337], [6.281, 4.722, 6.206], [6.855, 5.044, 7.695], [4.933, 3.802, 6.278], [8.547, 2.899, 7.613], [9.44, 5.187, 6.54], [0.447, 2.175, 8.207], [0.943, 2.064, 6.637], [4.836, 10.209, 7.235], [5.37, 1.412, 14.335], [8.68, 2.95, 11.558], [4.555, 1.261, 18.549], [0.673, 9.274, 18.658], [0.84, 6.449, 24.451], [0.835, 8.891, 24.513], [9.59, 2.503, 24.09], [2.586, 6.498, 22.492], [4.336, 6.448, 24.45], [2.587, 1.251, 22.508], [2.586, 7.744, 24.082], [8.361, 10.03, 17.09], [8.856, 1.188, 16.159], [9.586, 9.223, 22.699], [6.063, 7.243, 14.136], [6.089, 2.503, 24.09], [4.36, 10.544, 20.838], [6.128, 0.752, 20.022], [5.905, 4.766, 18.114], [1.673, 4.045, 19.697], [6.084, 6.502, 22.492], [6.303, 2.754, 19.749], [0.839, 5.086, 22.974], [2.587, 3.969, 22.693], [7.838, 8.891, 24.514], [0.838, 3.648, 24.509], [7.926, 0.28, 20.861], [9.587, 7.747, 24.083], [0.927, 2.353, 20.497], [0.999, 3.52, 17.931], [9.177, 5.627, 18.57], [3.335, 2.92, 20.23], [1.214, 6.264, 16.333], [9.556, 6.455, 20.364], [4.337, 10.337, 22.99], [9.799, 6.741, 14.303], [9.59, 6.499, 22.496], [2.621, 1.001, 20.352], [7.838, 10.339, 22.993], [6.089, 3.973, 22.695], [7.838, 1.206, 24.467], [2.588, 2.501, 24.091], [0.837, 10.338, 22.991], [9.591, 3.969, 22.691], [7.841, 5.085, 22.972], [0.841, 1.204, 24.467], [4.335, 8.889, 24.511], [9.715, 1.183, 20.43], [4.338, 1.203, 24.466], [4.038, 5.358, 15.597], [3.233, 4.995, 18.762], [6.98, 10.404, 18.42], [2.079, 0.396, 18.451], [6.088, 9.227, 22.703], [7.841, 3.648, 24.505], [6.088, 1.255, 22.508], [6.086, 7.745, 24.082], [10.096, 8.788, 16.87], [9.801, 2.494, 17.438], [10.258, 3.648, 15.68], [4.337, 5.085, 22.974], [2.586, 9.224, 22.7], [7.9, 5.309, 20.796], [9.588, 1.25, 22.51], [3.759, 2.977, 16.871], [7.836, 6.45, 24.445], [1.634, 1.753, 15.845], [3.34, 1.01, 16.952], [0.858, 10.34, 20.723], [9.863, 0.52, 18.444], [4.337, 3.646, 24.507], [7.649, 4.26, 19.09], [0.761, 7.956, 15.229], [4.574, 3.371, 18.703], [9.045, 2.787, 19.366], [2.11, 7.111, 13.977], [9.305, 5.608, 16.296], [7.836, 6.256, 13.147], [8.138, 3.695, 17.104], [2.164, 8.178, 18.208], [7.225, 6.485, 16.311], [6.126, 4.491, 15.905], [2.008, 4.117, 15.821], [8.68, 2.662, 14.482], [4.038, 6.185, 13.577], [7.889, 4.699, 14.519], [0.695, 5.381, 20.755], [0.261, 8.76, 13.188], [3.443, 6.733, 17.387], [0.8, 6.789, 12.328], [1.774, 9.808, 15.192], [9.759, 3.338, 12.626], [6.42, 2.424, 15.021], [9.855, 8.245, 19.719]]}, "notes_on_the_results": {"known_limit": "Where our DFT code holds a lanthanide's 4f shell in the core, it uses pslibrary's PAW files with an added f projector. That projector was set by agreement with VASP, so a repeat in VASP isn't wholly independent. "}, "run_times": ["melt and quench of 2 cells with the learned potential PET-MAD, 64 runs (164 atoms): 2,441 to 5,552 s each on 4 vCPUs (AMD EPYC, Intel Xeon).", "r²SCAN relaxation in our DFT code, 128 runs (164 atoms): 108 to 2,228 s each on 16 vCPUs (AMD EPYC, Intel Xeon).", "HSE06 single point in our DFT code, 4 runs (164 atoms): 458 to 1,429 s each on 16 vCPUs (AMD EPYC, Intel Xeon)."]}